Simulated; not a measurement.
{"formula": "LiSc3Pu3S8", "space_group": "R-3m", "property": "relaxed structure and formation energy", "method": {"name": "r²SCAN", "program": "dft", "known_error": "On compounds of Pa to Cm in our tests, with or without rVV10, it missed over 50 measured formation enthalpies by 0.07 to 0.08 eV per atom and 147 volumes by 2.2% on average."}, "notes": ["A learned potential took the relaxation's first steps, and DFT finished it. No distortion of lower symmetry was looked for, except any that an order of spins or orbitals brings, so the crystal may be unstable against one.", "The values with spin–orbit coupling rest on a further run, with no atom moved and the spins started along c. All the others leave it out. With Pa to Cm we haven't tested the coupling's effect on the formation energy against measurement, and it can differ much between functionals and between programs.", "The hull is built from a list of measured and predicted phases of these elements, in the same method. Most of those were relaxed by a learned potential and then loosely by DFT, which in a few left the potential's cell as it was.", "In our tests the cohesive energies of 22 transition metals missed by 0.4 eV per atom on average, and a compound carries its elements' errors in proportion.", "In our tests the cohesive energies of Th to Cm missed by up to 1 eV per atom.", "The density takes Pu's mass number as 244.", "A label such as S1 counts that element's sites, in the structure's order.", "The formation energy is relative to bcc Li, hcp Sc (ferromagnetic in r²SCAN, unlike the real metal; the moments lower that metal by about 40 meV per Sc atom), distorted δ-Pu (not its usual form, antiferromagnetic in r²SCAN, unlike the real metal) and orthorhombic S₈.", "Our list of phases has no other structure of this formula, so none was compared.", "A partly filled 5f shell has several states in r²SCAN, and a calculation can end in one that is up to 0.1 eV per atom above the lowest, with another gap and another ranking of the magnetic orders.", "The moments on plutonium are the spins alone, without the orbital moment, which opposes the spin and is usually as large or larger. The real moments on plutonium, and their order, may be quite different, or they may vanish. With five 5f electrons plutonium's real moment is about 1 μB at most, and with six it is zero, so a larger spin here doesn't mean a larger real moment.", "Plutonium has no stable isotope, so this crystal is radioactive.", "Its band edges weren't searched for again with spin–orbit coupling, so its gap with that may be too wide. Its two gaps alone don't show whether spin–orbit coupling has inverted the bands.", "With spin–orbit coupling a gap in r²SCAN is usually too narrow, unless the bands are inverted, so it needn't be nearer the real one than the gap without.", "r²SCAN can choose the wrong magnetic order, or give one to a crystal that really has none."], "values": {"formation_energy_eV_per_atom": -2.108, "energy_above_hull_meV_per_atom": 49, "cohesive_energy_eV_per_atom": 5.24, "band_gap_eV": 0.45, "gap_is_direct": true, "least_direct_gap_eV": 0.45, "density_g_per_cm3": 6.0, "volume_Å3_per_atom": 20.87, "magnetic_order": "antiferromagnetic", "kind_of_order_is_decided_in_this_method": true, "net_moment_μB_per_formula_unit": 0.0, "formation_energy_with_spin_orbit_eV_per_atom": -2.086, "band_gap_with_spin_orbit_eV": 0.26, "dimensions_of_bonding": 3, "is_polar": false, "nearest_neighbours_Å": {"Sc–S": 2.61, "Li–S": 2.66, "Pu–S": 2.77}, "neighbours": {"Li": "6 S at 2.66 Å [LiS₆ octahedron, angles 87 to 93°]", "Sc": "6 S (4 at 2.61 and 2 at 2.62 Å) [ScS₆ octahedron]", "Pu": "6 S (2 at 2.77 and 4 at 2.79 Å) [PuS₆ octahedron, angles 86 to 94°]", "S1": "3 Sc at 2.62 Å and 3 Pu at 2.77 Å", "S2": "2 Sc at 2.61 Å, 1 Li at 2.66 Å and 2 Pu at 2.79 Å"}, "shortest_distances_of_other_pairs_Å": {"Li–Sc": 3.78, "Sc–Sc": 3.78, "Pu–Pu": 3.78, "Li–Pu": 3.84, "Sc–Pu": 3.84}, "lowest_mixture_of_other_formulas": [{"formula": "Sc5S6", "space_group": "C2/m", "share_of_atoms": 0.293, "formation_energy_eV_per_atom": -2.213, "structure_is_from": "Alexandria"}, {"formula": "Pu3S4", "space_group": "I-43d", "share_of_atoms": 0.28, "formation_energy_eV_per_atom": -2.21, "structure_is_by_analogy": true}, {"formula": "LiScS2", "space_group": "R-3m", "share_of_atoms": 0.267, "formation_energy_eV_per_atom": -2.023, "structure_is_from": "the Materials Project"}, {"formula": "PuS", "space_group": "R-3m", "share_of_atoms": 0.16, "formation_energy_eV_per_atom": -2.183, "structure_is_from": "the Materials Project"}], "energy_above_that_mixture_meV_per_atom": 49}, "structure": {"cell": {"a": 7.566, "c": 18.939}, "sites": [["Li", "3a", 0, 0, 0], ["Sc", "9e", 0.5, 0, 0], ["Pu", "9d", 0.5, 0, 0.5], ["S", "6c", 0, 0, 0.2569], ["S", "18h", 0.1632, 0.8368, 0.5899]], "relaxed_in": "r²SCAN", "before_relaxation": {"source": "a calculated one from the Alexandria database", "space_group": "R-3m", "cell": {"a": 7.582, "c": 18.678}, "sites": [["Li", "3a", 0, 0, 0], ["Sc", "9e", 0.5, 0, 0], ["Pu", "9d", 0.5, 0, 0.5], ["S", "6c", 0, 0, 0.2558], ["S", "18h", 0.1642, 0.8358, 0.5885]]}}, "notes_on_the_results": {"notes": ["Through its 6 S, Li shares edges with 6 Sc and 6 Pu. Through its 6 S, Sc shares edges with 2 Li, 4 Sc and 4 Pu, and corners with 6 Pu. Through its 6 S, Pu shares edges with 2 Li, 4 Sc and 4 Pu, and corners with 6 Sc.", "Its gap is called direct or indirect in the zone of the magnetic cell, which is twice as large as the crystal's primitive cell and folds its bands. r²SCAN puts the filled 5f levels of plutonium too high and the empty ones too low, so the real gap may be much wider than r²SCAN's."]}, "run_times": {"relaxation_and_ground_state": ["The learned potential PET-OMat, first guess at the structure, which DFT may not use (15 atoms): 6 s on 4 vCPUs (Intel Xeon).", "r²SCAN single point (15 atoms, 3×3×3 k-mesh, spin-polarised): 33 s on 4 vCPUs (Intel Xeon).", "r²SCAN single point, 9 runs (spin-polarised): from 34 s (15 atoms, 162 k-points, light settings) to 34 min (30 atoms, 100 k-points, light settings) on 16 vCPUs (Intel Xeon), summing to 52 min.", "r²SCAN relaxation, 2 runs (spin-polarised): 1.8 min (30 atoms, 32 k-points, 5 steps) and 2.1 min (15 atoms, 5×5×5 k-mesh, 6 steps) on 16 vCPUs (Intel Xeon).", "r²SCAN single point with band energies, 3 runs (30 atoms, spin-polarised): from 60 s (25 k-points, bands at 9 k-points) to 64 s (64 k-points, bands at 40 k-points) on 16 vCPUs (Intel Xeon), summing to 3.1 min.", "r²SCAN+SOC single point with band energies (30 atoms, 25 k-points, bands at 9 k-points): 10 min on 16 vCPUs (Intel Xeon).", "Together these used 19 vCPU-hours."]}}